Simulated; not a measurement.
{"formula": "K4ThO4", "space_group": "C2/m", "property": "effective masses", "method": {"name": "r²SCAN without spin–orbit coupling or phonons, as the bare bands' conductivity masses, averaged over each edge's carriers at 300 K", "program": "The DFT code and BoltzTraP2 26.3.1"}, "notes": ["A carrier's mass is the harmonic mean over directions.", "The distance to the next band is the least at one k-point, among the states within 0.1 eV of the edge.", "In reality an actinide's 5f bands are much changed by spin–orbit coupling and by correlation, which are left out, so the figures for any edge that is made of them are only a rough guide.", "Coordinates of k are in the reciprocal axes of the conventional cell.", "The remaining notes are on the crystal's structure and ground state.", "The gap in r²SCAN is typically 20 to 30% too narrow, by our tests.", "With spin–orbit coupling a gap in r²SCAN is usually too narrow, so it needn't be nearer the real one than the gap without."], "caution": "Some of these results are doubtful; see the notes after them.", "values": {"electron_mass_mₑ": 0.82, "electron_masses_by_direction_mₑ": {"along b": 0.75, "at 8° from the normal to the bc plane": 0.83, "at 8° from c": 0.89}, "electron_density_of_states_mass_mₑ": 0.78, "effective_density_of_conduction_states_at_300_K_per_cm3": 1.7e+19, "conduction_bottom_at": "Γ", "distance_to_the_next_conduction_band_eV": 2.82, "hole_mass_mₑ": 7.0, "hole_masses_by_direction_mₑ": {"at 17° from the normal to the ab plane": 2.8, "along b": 20, "at 17° from a": 39}, "hole_density_of_states_mass_mₑ": 7.2, "effective_density_of_valence_states_at_300_K_per_cm3": 4.9e+20, "valence_top_at": "zone-boundary point k = (1, 0, 0)", "distance_to_the_next_valence_band_eV": 0.27}, "structure": {"cell": {"a": 12.825, "b": 3.754, "c": 9.069, "beta": 120.63}, "sites": [["K", "4i", 0.2082, 0, 0.823], ["K", "4i", 0.373, 0, 0.5965], ["Th", "2a", 0, 0, 0], ["O", "4i", 0.1795, 0, 0.2561], ["O", "4i", 0.4317, 0, 0.096]], "relaxed_in": "r²SCAN", "starting_structure": "a calculated one from the Alexandria database"}, "ground_state": {"method": "r²SCAN", "program": "dft", "energy_above_hull_meV_per_atom": 25, "magnetic_order": "none"}, "notes_on_the_results": {"on_the_method": {"known_error": "We have no test on bands as narrow as its holes', whose masses depend strongly on the functional, and whose real carriers often hop as small polarons."}}, "run_times": {"this_property": ["r²SCAN single point with band energies (9 atoms, 48 k-points, bands at 85 k-points): 21 s on 4 vCPUs (Intel Xeon).", "r²SCAN single point with band energies, 4 runs (9 atoms, 48 k-points): from 5 s (bands at 260 k-points) to 12 s (bands at 320 k-points) on 16 vCPUs, summing to 37 s.", "BoltzTraP2, band interpolation and Boltzmann transport (9 atoms, 3 bands, 447 irreducible k-points): 9 s on 4 vCPUs (AMD EPYC).", "Together these used 12 vCPU-minutes."]}}